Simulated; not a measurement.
{"guest": "Mo", "face": "Al₃Ta(110)", "about": "Mo in place of Ta, from the face inwards. That bears on whether it gathers at the face of a growing film of Al3Ta, or is buried in it. The face was cut from the crystal with a = 3.85, c = 8.55 Å, with Al outermost.", "method": "Plane-wave PAW DFT in VASP 6.6.1, with its usual datasets at 450 eV. rev-vdW-DF2 made the structures, from the proposals of the learned potential PET-MAD. RPBE, BEEF-vdW and r²SCAN+rVV10 are single points on those, with all lengths scaled to each one's own lattice. The face is an ideal one, in a small cell with no other defect, and energies are electronic unless they say otherwise. The slab is Al42Ta12, 10.8 Å thick with its lowest 18 atoms held, in a cell of 0.70 nm² by 24.4 Å. Its k-mesh is 3×3 for structures and 4×4 shifted for energies, which are extrapolated from a Gaussian smearing of 0.2 eV, and have a dipole correction. The slab's runs have no spin, and each state was tested for a magnet from one start in rev-vdW-DF2. Against rev-vdW-DF2's, lengths are +0.9% in RPBE, +0.2% in BEEF-vdW, -0.5% in r²SCAN+rVV10. The guest is counted from solid Mo, and the atom that it replaces from solid Ta, which needn't be in equilibrium with this compound.", "search": "One Ta atom was replaced in each of 2 of its planes. At each site, PET-MAD relaxed 32 starts up to 1.5 Å off the site, and DFT the lowest one or two that stayed within 2.4 Å of it and left the other atoms on theirs. Any structure in which whole planes of the film had slid was set aside, even if lower, since these values are for the unfaulted film. The guest may be lower between the atoms, on top of the face, or where a neighbour has filled the site, none of which is sought here, and nor is any barrier.", "known_errors": ["Our check against measurements, mostly quoted ones, had only lone atoms in pure metals, with no halogen and only two on a lattice site. It added the interstitials' zero-point energies. For the deepest H's energy against the enthalpy of solution in the bulk, in 14 cases (H), rev-vdW-DF2 was off by a mean 0.11 eV (24% of their mean size), and by 21% in the changes between them, which met our mark. The first figure is 42% in RPBE, 52% in BEEF-vdW and 23% in r²SCAN+rVV10. For the face's state against the deepest, beside the enthalpy of segregation, in 15 cases (C, S, Si and H), rev-vdW-DF2 was off by a mean 0.29 eV (23% of their mean size), and by 56% in the changes between them, which missed our mark. The first figure is 25% in RPBE, 25% in BEEF-vdW and 30% in r²SCAN+rVV10. Those on a lattice site were off by 0.70 eV (50%) and 0.75 eV (79%), against measurements that we had marked beforehand as weak.", "In random samples, the differences between a case's states and tops moved by a mean 0.01 eV (1% of their mean size) and at most 0.10 eV, in 174 cases, with two more k-points each way in rev-vdW-DF2. Lone atoms' formation energies then moved by a mean 0.01 eV (1% of their mean size) and at most 0.14 eV, in 171 cases. The Bader charges' grid wasn't tested.", "Our DFT code, a second code with its own datasets, differed on the energies between states and tops by a mean 0.02 eV (1% of their mean size) and at most 0.14 eV, in 122 cases, and in r²SCAN+rVV10 by a mean 0.02 eV (1% of their mean size) and at most 0.15 eV, in 122 cases. It didn't repeat the formation energies.", "On lattice sites, a larger slab moved those differences in rev-vdW-DF2 by a mean 0.11 eV (13% of their mean size) and at most 0.53 eV, in 18 cases, and the formation energies by a mean 0.09 eV (5% of their mean size) and at most 0.59 eV, in 20 cases.", "Between the atoms, a larger slab moved those differences in rev-vdW-DF2 by a mean 0.08 eV (4% of their mean size) and at most 0.37 eV, in 9 cases, and the formation energies by a mean 0.05 eV (4% of their mean size) and at most 0.20 eV, in 9 cases.", "With three times the starts, on the same potential, 1 of 119 states and 1 of 15 tops were new or over 0.05 eV lower."], "sites": [{"site_under_the_outermost_atoms_Å": 1.3, "the_guest_lies": "in the site", "formation_energy_eV": {"rev-vdW-DF2": 0.14, "RPBE": 0.15, "BEEF-vdW": 0.1, "r²SCAN+rVV10": 0.17, "range": "0.07 eV, 50% of their mean size", "signs": "agree"}, "energy_over_that_at_4.0_Å_eV": {"rev-vdW-DF2": 0.14, "RPBE": 0.16, "BEEF-vdW": 0.15, "r²SCAN+rVV10": 0.17, "range": "0.03 eV, 19% of their mean size", "signs": "agree"}, "in_rev-vdW-DF2": {"move_off_the_site_Å": 0.09, "height_over_the_clean_face's_outermost_atoms_Å": -1.35, "nearest_neighbours_Å": {"Al": [2.61, 2.71, 2.71, 2.84, 2.84, 2.84, 2.84, 2.84, 2.84, 2.84, 2.84]}, "bader_charge_e": -1.37, "largest_move_of_a_film_atom_Å": 0.04, "it_and_its_neighbours_Å": "Mo 0.00 0.00 -1.35; Al 0.00 0.00 -3.96; Al 0.00 2.70 -1.07; Al 0.00 -2.70 -1.07; Al -2.13 1.36 -2.64; Al -2.13 -1.36 -2.64; Al 2.13 1.36 -2.64; Al 2.13 -1.36 -2.64; Al 2.12 1.34 -0.01; Al 2.12 -1.34 -0.01; Al -2.12 -1.34 -0.01; Al -2.12 1.34 -0.01"}}, {"site_under_the_outermost_atoms_Å": 4.0, "the_guest_lies": "in the site", "formation_energy_eV": {"rev-vdW-DF2": 0.0, "RPBE": -0.01, "BEEF-vdW": -0.05, "r²SCAN+rVV10": 0.0, "range": "0.05 eV, of values near zero", "signs": "too near zero to tell"}, "in_rev-vdW-DF2": {"move_off_the_site_Å": 0.02, "height_over_the_clean_face's_outermost_atoms_Å": -3.99, "nearest_neighbours_Å": {"Al": [2.68, 2.7, 2.7, 2.86, 2.86, 2.86, 2.86, 2.87, 2.87, 2.87, 2.87, 2.93]}, "bader_charge_e": -1.45, "largest_move_of_a_film_atom_Å": 0.03, "it_and_its_neighbours_Å": "Mo 0.00 0.00 -3.99; Al 0.00 0.00 -6.67; Al 0.00 2.70 -3.97; Al 0.00 -2.70 -3.97; Al 2.13 -1.35 -2.65; Al -2.13 -1.35 -2.65; Al -2.13 1.36 -2.65; Al 2.13 1.36 -2.65; Al -2.14 1.36 -5.35; Al 2.14 1.36 -5.35; Al -2.14 -1.36 -5.35; Al 2.14 -1.36 -5.35; Al 0.00 0.00 -1.06"}}], "run_times": ["rev-vdW-DF2 single points on a crystal at several volumes in VASP, 3 runs (1 to 4 atoms): 353 to 444 s each on 16 vCPUs (AMD EPYC).", "RPBE single points on a crystal at several volumes in VASP, 3 runs (1 to 4 atoms): 25 to 73 s each on 16 vCPUs (AMD EPYC).", "BEEF-vdW single points on a crystal at several volumes in VASP, 3 runs (1 to 4 atoms): 386 to 571 s each on 16 vCPUs (AMD EPYC).", "r²SCAN+rVV10 single points on a crystal at several volumes in VASP, 3 runs (1 to 4 atoms): 94 to 232 s each on 16 vCPUs (AMD EPYC).", "a search with the learned potential PET-MAD, 3 runs (54 atoms): 43 to 48 s each on 16 vCPUs (AMD EPYC).", "rev-vdW-DF2 relaxation of a slab in VASP, with the learned potential PET-MAD choosing the steps, 4 runs (54 atoms): 358 to 896 s each on 16 vCPUs (AMD EPYC).", "rev-vdW-DF2 single point on a slab in VASP, with Bader's charges by critic2, 3 runs (54 atoms): 369 to 491 s each on 16 vCPUs (AMD EPYC, Intel Xeon).", "RPBE, BEEF-vdW and r²SCAN+rVV10 single points on a slab in VASP, 3 runs (54 atoms): 1,140 to 1,260 s each on 16 vCPUs (AMD EPYC).", "rev-vdW-DF2 test for spin in VASP, 3 runs (54 atoms): 844 to 1,166 s each on 16 vCPUs (AMD EPYC)."]}